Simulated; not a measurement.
{"series": "Mo(CH2CHCH2)Cp(CO)2* → Mo(CH2CHCH2)Cp(CO)* + CO* (Cp is cyclopentadienyl, C5H5), on the clean faces of conductors", "what_changes": "the face", "about": "These values are gathered from the members' own records, and the series may have further members that aren't given here. A pair of members is compared in the methods that have both. The methods disagree on it if two put it in opposite orders, each by more than any stated margin, and it's otherwise too close to tell if one is within that margin. Signs are counted likewise. A percentage is null where the mean size is within the margin. Agreement between methods doesn't show that they're right.", "quantities": [{"quantity": "the reaction's energy, in eV", "methods_and_checks": ["Plane-wave PAW DFT. rev-vdW-DF2 made the structures and vibrations, from starts that learned potentials proposed, and r²SCAN+rVV10, optB88-vdW and RPBE are single points on those structures. optB88-vdW is close kin to rev-vdW-DF2, so their agreement shows little, and RPBE has no dispersion, so it binds large fragments too weakly. A star marks what is adsorbed. Each fragment is alone in its cell on a clean face, where a film that grows is crowded and rough. Energies are electronic, with no zero-point energy unless they say so. Against 9 binding energies of H, O and small molecules on Ru, Rh and Ir, derived from measurements, the mean absolute error was 0.33 eV (29% of the mean size) in rev-vdW-DF2, 0.49 (43%) in r²SCAN+rVV10, 0.33 (29%) in optB88-vdW and 0.29 (25%) in RPBE. In rev-vdW-DF2, all of them were too strong. RPBE's error is mostly that of NH₃ and two alkanes, which it binds too weakly or not at all. In rev-vdW-DF2, 7 differences between them of over 0.2 eV (0.61 on average) were 25% off, and 100% had the right sign. So rev-vdW-DF2 missed our pass mark (0.2 eV and 25%, with differences under 50% off and 85% right in sign). Trends between faces are barely tested. No measured case had a halogen, a precursor or a large ligand, or was on Mo or a compound. In all 26 whole reactions that were checked against tabulated enthalpies (of metal halides, carbonyls and RuO₄), all four methods put the way from the gaseous precursor to the film too far uphill, by a mean 1.6 to 1.9 eV a molecule (47% to 57% of the mean size). Their spread doesn't show this error, and how it's shared among the steps is unknown."], "members": [{"member": "Mo(110)", "rev-vdW-DF2": -0.02, "r²SCAN+rVV10": -0.06, "optB88-vdW": -0.1, "RPBE": -0.27}, {"member": "Mo(111)", "note": "Mo(CH2CHCH2)Cp(CO)* has a ring that lies on the slab, and holds its Mo by only one carbon, so it's well on the way to splitting.", "rev-vdW-DF2": -0.41, "r²SCAN+rVV10": -0.44, "optB88-vdW": -0.29, "RPBE": -0.18}, {"member": "Mo(321)", "note": "Mo(CH2CHCH2)Cp(CO)2* has a ring that lies on the slab, and holds its Mo by only one carbon, so it's well on the way to splitting. Mo(CH2CHCH2)Cp(CO)* has a ring that lies on the slab, and holds its Mo by only one carbon, so it's well on the way to splitting.", "rev-vdW-DF2": -0.7, "r²SCAN+rVV10": -0.9, "optB88-vdW": -0.75, "RPBE": -1.03}], "agreement": {"margin": 0.05, "all methods but RPBE": {"on_each_member's_sign": {"agree": 2, "disagree": 0, "too_close_to_tell": 1}, "on_each_pair's_order": {"agree": 3, "disagree": 0}}, "all methods": {"on_each_member's_sign": {"agree": 2, "disagree": 0, "too_close_to_tell": 1}, "on_each_pair's_order": {"agree": 2, "disagree": 1}}, "r²SCAN+rVV10 against rev-vdW-DF2": {"on_each_member's_sign": {"agree": 2, "disagree": 0, "too_close_to_tell": 1}, "on_each_pair's_order": {"agree": 3, "disagree": 0}, "mean_difference": -0.09, "mean_absolute_difference_as_percent_of_the_mean_size": 23.9, "mean_absolute_difference_in_changes_between_members_as_percent_of_their_mean_size": 25.0}, "optB88-vdW against rev-vdW-DF2": {"on_each_member's_sign": {"agree": 2, "disagree": 0, "too_close_to_tell": 1}, "on_each_pair's_order": {"agree": 3, "disagree": 0}, "mean_difference": -0.00333, "mean_absolute_difference_as_percent_of_the_mean_size": 22.1, "mean_absolute_difference_in_changes_between_members_as_percent_of_their_mean_size": 29.4}, "RPBE against rev-vdW-DF2": {"on_each_member's_sign": {"agree": 2, "disagree": 0, "too_close_to_tell": 1}, "on_each_pair's_order": {"agree": 2, "disagree": 1}, "mean_difference": -0.117, "mean_absolute_difference_as_percent_of_the_mean_size": 71.7, "mean_absolute_difference_in_changes_between_members_as_percent_of_their_mean_size": 82.4}}}, {"quantity": "the barrier, as the rise from the reactants to the highest of them, the top and the products, in eV", "methods_and_checks": ["Plane-wave PAW DFT. rev-vdW-DF2 made the structures and vibrations, from starts that learned potentials proposed, and r²SCAN+rVV10, optB88-vdW and RPBE are single points on those structures. optB88-vdW is close kin to rev-vdW-DF2, so their agreement shows little, and RPBE has no dispersion, so it binds large fragments too weakly. A star marks what is adsorbed. Each fragment is alone in its cell on a clean face, where a film that grows is crowded and rough. Energies are electronic, with no zero-point energy unless they say so. Against 15 barriers of small molecules on Ru, Rh, Ir and NiAl, derived from measurements (three are those of functionals that match molecular beams, one of them RPBE), the mean absolute error was 0.41 eV (46% of the mean size) in rev-vdW-DF2, 0.50 (55%) in r²SCAN+rVV10, 0.35 (39%) in optB88-vdW and 0.16 (18%) in RPBE. On average rev-vdW-DF2 put the 7 from the gas 0.56 eV (77%) too low, the 5 splittings on the surface 0.29 eV (31%) too low and the 3 recombinations 0.28 eV (22%) too high. In rev-vdW-DF2, 29 differences between them of over 0.2 eV (0.87 on average) were 58% off, and 86% had the right sign. So rev-vdW-DF2 missed our pass mark (0.2 eV and 25%, with differences under 50% off and 85% right in sign). RPBE met it. Trends between faces are barely tested. No measured case had a halogen, a precursor or a large ligand, or was on Mo or a silicide. In all 26 whole reactions that were checked against tabulated enthalpies (of metal halides, carbonyls and RuO₄), all four methods put the way from the gaseous precursor to the film too far uphill, by a mean 1.6 to 1.9 eV a molecule (47% to 57% of the mean size). Their spread doesn't show this error, and how it's shared among the steps is unknown."], "members": [{"member": "Mo(110)", "note": "On PET-MAD the molecule broke as it landed in 19 of 112 tries, so it probably also has a faster way to split than this one.", "rev-vdW-DF2": 0.38, "r²SCAN+rVV10": 0.42, "optB88-vdW": 0.35, "RPBE": 0.4}, {"member": "Mo(111)", "note": "Mo(CH2CHCH2)Cp(CO)* has a ring that lies on the slab, and holds its Mo by only one carbon, so it's well on the way to splitting.", "rev-vdW-DF2": 0.57, "r²SCAN+rVV10": 0.56, "optB88-vdW": 0.65, "RPBE": 0.86}, {"member": "Mo(321)", "note": "Mo(CH2CHCH2)Cp(CO)2* has a ring that lies on the slab, and holds its Mo by only one carbon, so it's well on the way to splitting. Mo(CH2CHCH2)Cp(CO)* has a ring that lies on the slab, and holds its Mo by only one carbon, so it's well on the way to splitting.", "rev-vdW-DF2": 0.5, "r²SCAN+rVV10": 0.5, "optB88-vdW": 0.46, "RPBE": 0.37}], "agreement": {"margin": 0.05, "all methods but RPBE": {"on_each_member's_sign": {"agree": 3, "disagree": 0}, "on_each_pair's_order": {"agree": 3, "disagree": 0}}, "all methods": {"on_each_member's_sign": {"agree": 3, "disagree": 0}, "on_each_pair's_order": {"agree": 2, "disagree": 0, "too_close_to_tell": 1}}, "r²SCAN+rVV10 against rev-vdW-DF2": {"on_each_member's_sign": {"agree": 3, "disagree": 0}, "on_each_pair's_order": {"agree": 3, "disagree": 0}, "mean_difference": 0.01, "mean_absolute_difference_as_percent_of_the_mean_size": 3.4, "mean_absolute_difference_in_changes_between_members_as_percent_of_their_mean_size": 26.3}, "optB88-vdW against rev-vdW-DF2": {"on_each_member's_sign": {"agree": 3, "disagree": 0}, "on_each_pair's_order": {"agree": 3, "disagree": 0}, "mean_difference": 0.00333, "mean_absolute_difference_as_percent_of_the_mean_size": 10.3, "mean_absolute_difference_in_changes_between_members_as_percent_of_their_mean_size": 63.2}, "RPBE against rev-vdW-DF2": {"on_each_member's_sign": {"agree": 3, "disagree": 0}, "on_each_pair's_order": {"agree": 2, "disagree": 0, "too_close_to_tell": 1}, "mean_difference": 0.06, "mean_absolute_difference_as_percent_of_the_mean_size": 30.3, "mean_absolute_difference_in_changes_between_members_as_percent_of_their_mean_size": 221.1}}}]}